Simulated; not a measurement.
{"material": "amorphous Al₅₀Si₅₀ oxide", "nominal_atomic_percent": {"Al": 18.18, "O": 63.64, "Si": 18.18}, "how_its_cells_were_made": "The learned potential PET-MAD-S 1.6 cooled 6 melts of about 99 atoms (starting temperature 3800 to 4400 K) at 84 to 96 K/ps, with its pressure corrected to DFT's, to 45% of their starting temperature, and then to 300 K in a few ps. VASP, in r²SCAN+rVV10 without spin, then relaxed each glass's atoms and volume at 0 K. Springs kept the hot anions from pairing. So fast a quench leaves more disorder than a real glass has, and the composition may really crystallise or unmix.", "cell": "Number 3 of 6. One cell's values scatter about the glass's.", "atoms_in_the_cell": {"Al": 18, "O": 63, "Si": 18}, "structure": {"method": "A learned potential's quench, last relaxed in r²SCAN+rVV10 by our DFT code.", "cubic_cell_side_angstrom": 11.002, "positions_angstrom": {"Al": [[7.87, 7.13, 3.24], [6.83, 9.29, 10.45], [3.25, 7.32, 1.01], [6.06, 0.96, 0.88], [9.08, 8.29, 1.27], [6.62, 9.94, 2.47], [3.44, 5.36, 2.81], [4.5, 3.32, 5.08], [3.49, 5.8, 5.61], [6.57, 5.36, 4.8], [9.69, 3.55, 6.86], [9.13, 10.42, 9.64], [10.48, 2.38, 9.31], [2.7, 0.88, 4.96], [0.95, 6.92, 7.5], [0.96, 5.22, 5.12], [9.13, 8.07, 7.41], [0.38, 6.32, 2.3]], "O": [[5.43, 9.79, 7.38], [6.04, 1.65, 10.34], [6.59, 5.13, 6.5], [9.02, 7.35, 4.48], [4.12, 6.36, 10.89], [9.61, 4.01, 8.66], [7.81, 0.8, 4.57], [5.05, 5.95, 8.47], [1.92, 5.99, 6.44], [6.37, 7.04, 4.13], [4.16, 3.99, 2.08], [6.11, 7.87, 9.98], [3.63, 2.8, 10.1], [7.43, 0.63, 2.11], [10.6, 7.71, 1.67], [6.59, 5.4, 10.56], [0.53, 6.66, 4.12], [2.32, 2.37, 1.46], [7.92, 5.12, 3.67], [2.73, 0.51, 10.84], [3.52, 2.23, 4.01], [4.94, 4.88, 4.33], [3.4, 9.93, 8.92], [6.05, 10.15, 0.76], [8.75, 6.59, 8.21], [9.94, 0.24, 3.04], [7.41, 10.22, 9.06], [10.57, 7.57, 6.43], [1.76, 1.94, 6.01], [7.89, 9.05, 6.75], [3.04, 8.92, 0.45], [2.07, 6.17, 1.79], [10.35, 4.9, 2.52], [0.96, 0.05, 7.77], [4.81, 1.41, 1.94], [0.97, 2.54, 10.15], [7.98, 8.86, 2.58], [8.3, 2.92, 6.13], [4.48, 1.16, 8.2], [4.23, 7.05, 2.58], [9.58, 1.02, 9.84], [7.97, 6.76, 1.45], [9.3, 5.71, 10.6], [5.34, 9.32, 3.48], [5.72, 3.41, 8.46], [4.1, 4.35, 6.58], [1.0, 9.76, 10.04], [1.59, 0.16, 3.83], [10.03, 9.35, 8.46], [3.43, 10.86, 6.17], [4.04, 7.4, 5.16], [10.64, 2.19, 7.53], [5.85, 2.35, 5.45], [7.24, 0.68, 7.03], [8.99, 2.67, 3.17], [10.96, 9.2, 4.34], [1.53, 8.47, 7.82], [8.61, 9.27, 10.92], [2.5, 4.93, 4.29], [8.1, 4.13, 1.29], [10.62, 4.5, 5.81], [0.25, 6.1, 8.83], [10.6, 0.48, 5.55]], "Si": [[10.5, 7.75, 4.79], [0.55, 1.16, 6.68], [8.59, 1.12, 3.21], [5.42, 6.42, 9.99], [0.06, 10.79, 4.14], [2.35, 2.09, 10.84], [5.45, 4.7, 7.55], [6.97, 10.16, 7.45], [9.73, 5.63, 9.05], [3.7, 2.48, 2.31], [4.93, 7.82, 3.89], [4.96, 2.24, 9.31], [0.69, 9.63, 8.47], [8.92, 4.21, 2.71], [7.28, 1.74, 5.81], [4.09, 10.69, 7.63], [7.93, 5.47, 0.41], [2.61, 10.0, 10.36]]}}, "density": {"method": "The volume that VASP's r²SCAN+rVV10 gave after the learned potential's quench.", "known_error": "It was 4% from the measured density (root mean square) in 45 oxide glasses and dense films.", "g_per_cm3": 2.49}, "thermal_conductivity": {"method": "Calculated by the harmonic theory of Allen and Feldman, in r²SCAN+rVV10 without spin, by our plane-wave PAW DFT code. That relaxed the cell's atoms again at its volume, to 0.003 eV/Å, and found its force constants by perturbation theory, at 500 eV and Γ. They were interpolated to 4×4×4 wavevectors, with the long-ranged forces of the Born charges. A mode's diffusivity sums its couplings to the others by the heat flux, and we gave that sum's delta function a Gaussian's standard deviation of 1.5 meV, which is four spacings of the lower half of the modes. The modes have Bose–Einstein statistics, and the structure is frozen at every temperature. Anharmonicity, the long free paths of sound waves, any electrons' heat and a film's interfaces are left out.", "known_error": "It usually reads low, and it failed its check on films. For about 55 bulk oxide glasses at room temperature, it gave a median 0.8 of the measured value, and 0.65 to 1.1 for eight in ten. About a quarter of those were measured as diffusivities, which we multiplied by our own heat capacities. For 19 oxide and nitride films the median was 0.8 too, but that range was 0.5 to 1.6, and it predicted the changes between one laboratory's films no better than assuming none. In–Zn and In–Ga–Zn oxides read 0.45 to 0.75, and no oxide of Hf or Zr could be checked. Other temperatures are nearly unchecked, and the cold values can be much lower still, as Si₃N₄'s was at 100 K.", "at_300_k_w_per_m_k": 0.974, "along_x_y_and_z_at_300_k_w_per_m_k": [0.921, 0.99, 1.01], "by_temperature_w_per_m_k": {"100 K": 0.45, "150 K": 0.649, "200 K": 0.792, "250 K": 0.896, "300 K": 0.974, "400 K": 1.08, "500 K": 1.14, "600 K": 1.18}}, "dielectric_response": {"method": "Perturbation theory in r²SCAN+rVV10 by our DFT code, on a shifted 2×2×2 mesh, with the ions' part from the harmonic modes at Γ. One soft mode can dominate that part in a cell.", "known_error": "These weren't themselves checked against measurements. In 356 oxide cells both constants were a median 2% above those of a method in VASP, whose static constant erred by about 25% against measured oxides. That one was 1.6 to 1.8 times too high for five of nine films with much La or Zr, and only 0.4 to 0.6 of the four highest measured constants, those of Nb₂O₅, SrTa₂O₆, LaLuO₃ and a bismuth borate.", "electronic_dielectric_constant": 2.36, "static_dielectric_constant": 4.98, "mean_born_charges_e": {"Al": 2.65, "O": -1.66, "Si": 3.18}}, "run_times": ["r²SCAN+rVV10 relaxation, perturbation theory with a field and Allen–Feldman sums in our DFT code (99 atoms): 434 s on 16 vCPUs (AMD EPYC)."]}